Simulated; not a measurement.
{"formula": "BiMo2F11", "space_group": "Ibam", "property": "lattice thermal conductivity", "of": {"temperature_K": 300}, "method": {"name": "harmonic phonons by finite displacements in r²SCAN+U", "program": "Our DFT code for the forces and phonopy 4.13 for the interpolation, with our own scripts for the force constants and sums", "known_error": "In our tests of r²SCAN, 11 of 136 crystals with a measured structure had an imaginary mode, and in 7 crystals whose lowest mode was at 20i to 73i cm⁻¹, VASP's lay within 9 cm⁻¹ of it."}, "notes": ["The vibrations are calculated without spin–orbit coupling, which can shift them with such heavy atoms.", "The remaining notes are on the crystal's structure and ground state.", "The gap in r²SCAN+U may be too narrow, but a U on Mo or W can also open a gap in a crystal that is really a metal.", "r²SCAN+U can choose the wrong magnetic order, or give one to a crystal that really has none."], "caution": "Some of these results are doubtful; see the notes after them.", "values": {"conductivity_W_per_m_K": null}, "structure": {"cell": {"a": 7.585, "b": 9.803, "c": 10.862}, "sites": [["Bi", "4a", 0, 0, 0.25], ["Mo", "8j", 0.1376, 0.3201, 0], ["F", "4d", 0.5, 0, 0], ["F", "8j", 0.1319, 0.7189, 0], ["F", "16k", 0.0985, 0.19, 0.1387], ["F", "16k", 0.2391, 0.0703, 0.3716]], "relaxed_in": "r²SCAN+U (U = 2.7 eV on Mo)", "starting_structure": "a calculated one from the Alexandria database"}, "ground_state": {"method": "r²SCAN+U", "program": "our DFT code", "energy_above_hull_meV_per_atom": 14, "magnetic_order": "antiferromagnetic"}, "notes_on_the_results": {"notes": ["No conductivity was calculated, since the Boltzmann equation needs every phonon to be real.", "There are imaginary modes at 3 of the 5 wavevectors that were calculated. The lowest calculated mode is 40i cm⁻¹ at Γ. It has 87% of its kinetic energy on F and 11% on Bi. F moves furthest. So the crystal would distort at 0 K, unless zero-point motion prevents it. Heat can make such a structure stable, which harmonic phonons can't show."]}, "run_times": {"this_property": ["Our DFT code, r²SCAN+U single point, 107 runs (spin-polarised): from 30 s (56 atoms, 32 k-points) to 6.2 min (112 atoms, 16 k-points) on 16 vCPUs, summing to 4.9 h.", "Our DFT code, PBEsol+U single point, 3 runs (56 atoms, spin-polarised): from 12 s (3×3×3 k-mesh) to 54 s (54 k-points) on 16 vCPUs (Intel Xeon), summing to 83 s.", "Our DFT code, PBEsol+U search for the lowest filling of the orbitals (56 atoms, 4 k-points, spin-polarised, light settings): 2.0 min on 16 vCPUs (Intel Xeon).", "Our DFT code, PBEsol+U relaxation (56 atoms, 3×3×3 k-mesh, spin-polarised, 5 steps): 15 s on 16 vCPUs (AMD EPYC).", "Our DFT code, PBEsol+U single point with band energies, 2 runs (56 atoms, 54 k-points, spin-polarised): 37 s (bands at 4 k-points) and 1.9 min (bands at 47 k-points) on 16 vCPUs (Intel Xeon).", "Our DFT code, PBEsol+U DFPT permittivity and Born charges with their ground state (56 atoms, 24 k-points, further k-points of its own for the field's response, spin-polarised): 94 s on 16 vCPUs (AMD EPYC).", "phonopy, phonon spectrum and thermal properties from given force constants (28 atoms): 24 s on 4 vCPUs (Intel Xeon).", "phonopy, phonon density of states from given force constants (28 atoms): 7 s on 4 vCPUs (Intel Xeon).", "Together these used 81 vCPU-hours."]}}